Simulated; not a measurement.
{"film": "amorphous In–W–Zn oxide (In:W:Zn = 3:1:2)", "defect": "a proton", "series": "Protons in whole cells of amorphous oxides, from film to film", "method": "Plane-wave PAW DFT in our DFT code, at the one k-point (¼, ¼, ¼) and at the film's own fixed lattice. r²SCAN found the structures, with the middle of a smooth cutoff at 330 eV in the searches and then at 540 eV. HSE06, DD-PBE0 and HISS are single points at those structures, at 510 eV. DD-PBE0 has 1/ε∞ = 0.254 of exact exchange, by the film's calculated ε∞, and HISS is a double range-separated hybrid. An even number of electrons was relaxed without spin, and then tested for a lower magnetic state in r²SCAN, but in the hybrids' single points only where W has about a fifth or more of r²SCAN's highest filled level. \"HSE06, relaxed\" has each structure converged again in HSE06. The search alone was at the k-point (½, ½, ½). A site is named by the metals about its O in the perfect film. The proton was relaxed from three starts on every O, and from more on the lower ones, with no anneal of the film. The hydride was relaxed in holes throughout the cell, and again about the lowest. No search was made for single electrons on one or two W ions, which r²SCAN may not hold. A minimum or a hop wasn't kept if its atoms that move over 0.5 Å are 20 or more, and form a chain across the cell, and so join their own images. A glass can relax for good when it's disturbed. So at low or limiting minima the defect was undone and the film relaxed, and any gain of over 0.05 eV was added back there, and at each minimum that is nearer to that film than to the first. That test can miss a gain, so a low site may still owe some of its depth to one. It can also find a gain that a form hadn't taken, which puts that form too high. At −1, H was also searched throughout the cell as a hydroxyl beside two electrons that metals trap, mostly by drawing two metals together as the O between them made way, or by making room for a lone pair on any Sn, Sb or Ge. That search was at (¼, ¼, ¼), and passed over any form whose undoing left the glass itself lower. Each such form has its own correction for images. It had no hops, so how fast it arises is unknown. The table's energies are r²SCAN single points at 540 eV on the search's structures. An O's lowest minimum may also be one that the search for hops came upon, and the low sites were searched hardest. The cell's lowest were relaxed again at 540 eV. A formation energy has the Fermi level at the same method's conduction edge, with the atoms at rest, counts O from ½O₂ and H from ½H₂, and has Kumagai and Oba's correction for a charge's images, as the mean over the cell's converged structures at that charge. The level is the Fermi level at which the lowest forms that were found at the two charges tie, wherever they lie in the cell. It's counted from that edge, so one in the gap is negative. Lengths, charges and harmonic wavenumbers are r²SCAN's. A metal counts as bonded to O and to H within 2.65 and 2.45 Å for In, 2.55 and 2.25 Å for W and 2.5 and 2.25 Å for Zn. A bond to O is broken or made if it passes that by 0.15 Å on both sides.", "film's_making": "The film is modelled by 6 cubic and periodic cells of 155 atoms, with no surface and no hydrogen of their own. They're fully oxidised (In at +3, W at +6, Zn at +2), so no cation dopes them, and they have no carriers. A learned potential cooled each from a melt, at 30 K/ps from 1,900 to 700 K, at no pressure. Its cations began mixed at random, and cells so small can't show whether they would separate. r²SCAN relaxed the cells to zero pressure, though a cube keeps a shear stress, mostly of 1 to 2 GPa, and aged them: it put a vacancy (neutral, and +2) or a proton at each O, or a hydride beside each metal atom, relaxed, undid that and relaxed again, and kept forms that were over 0.04 eV lower with no O–O or metal–metal bond. A wider search can still find lower ones. A sputtered or ALD film isn't made so, and its structure may differ.", "known_errors": "The following tests are of the same methods in amorphous In–Ga–Zn oxides, and not in this film. In six cells of different compositions, r²SCAN's search for the proton went on with more starts at every O and about 70% more hops, which lowered the lowest site in one, by 0.06 eV. An anneal by a learned potential, of 32 ps at up to 900 K, then led to a deeper site in two, by 0.12 and 0.18 eV (9 and 15% of the long-range barrier), or in all six, by up to 0.5, if changes that span the cell count. None of those cells was of lowered density. Some of a site's depth in a hybrid may be a gain of the film's that r²SCAN lacks. The remaining tests were of defects at single sites in such films. Forms in five compositions were relaxed again in cells eight times as large, in r²SCAN at the lower cutoff and with no new search. Some bare vacancies then gave their electrons to the band, and fell by 0.4 to 1.5 eV (30% of r²SCAN's gap or more), so the small cell can hold forms that a film wouldn't. They were all three neutral ones whose filled level lay within 0.3 eV of the conduction edge, three of 13 from there to 0.7, and seven of nine at +1 within 0.6, but none of 13 deeper forms. With electrons kept at the defect, 39 levels moved by 0.05 eV (root mean square; 4% of that gap), and 81 formation energies by 0.06, but 20 others, in which more than five atoms move over 0.5 Å, by 0.18 (15%). At the same structures, 16 r²SCAN levels differed in VASP by 0.04 eV, and 40 formation energies by 0.07 (root mean squares; 3 and 5% of the gap). From each method's conduction edge, 29 levels lay on average 0.57 eV higher in r²SCAN than in the RPA with G₀W₀'s edge, and 0.40 higher in HSE06 (19 and 14% of G₀W₀'s gap). DD-PBE0's and HISS's differed from the RPA's by 2 and 5% of it (root mean squares), though their gaps are 17% wider. Those tests were made before the hydroxyl was searched at −1. With about twice the starts its energy stayed within 0.05 eV at 17 of 24 sites, fell at six, by up to 0.3 eV (about 25% of r²SCAN's gap), and rose at one, by 0.4. A site then also starts from the whole cell's other minima, which lowered about one in eight, by a median of 0.3 eV and up to 1.2. Others may be missed by as much. In cells eight times as large, 20 forms with two electrons trapped beside one H were relaxed again too. Five of the nine whose filled level lay over r²SCAN's conduction edge or within 0.3 eV of it gave them to the band, but none of 11 deeper ones. With their electrons kept, their levels moved by 0.05 eV (root mean square; 3% of r²SCAN's gap). With the hydroxyl, 13 r²SCAN levels differed in VASP by 0.02 eV (2% of the gap), and 11 lay on average 0.57 eV over the RPA's, HSE06's 0.36 over, DD-PBE0's 0.04 under and HISS's 0.06 over (19, 12, 1 and 2% of G₀W₀'s gap). The correction for images puts its whole charge at the H, which by a model of two point charges lowers its level by about 0.02 eV.", "lab_check": "Nothing that this method gives for defects in this film has been checked against measurements. Against six measured amorphous oxides with Sn or Mg, HSE06's gaps were on average 31% too narrow, and HISS's and DD-PBE0's 12 and 15% off (root mean squares). What follows is of the same method in oxides of In, Ga and Zn alone. We found no measured thermodynamic level or formation energy of this defect in an amorphous film, so those and their trends with composition are unchecked. r²SCAN and HSE06 make H a shallow donor in crystalline ZnO, In₂O₃ and β-Ga₂O₃, as H or muonium is observed to be, while DD-PBE0 and HISS put its (+1/−1) level 0.3 eV under β-Ga₂O₃'s conduction edge. In dense amorphous InGaZnO₄ each method makes the lowest H⁺ stabler than the lowest H⁻ up to the conduction edge, in all eight cells, and in HSE06 no neutral atom was stable at any of 58 sites, as measured carriers and muons imply. A hydroxyl beside two trapped electrons, which was searched after that check, is stabler than the cell's lowest H⁺ at the edge in one of them in DD-PBE0 and HISS, and in none in r²SCAN or HSE06. With no bar set, H⁻'s filled level there (at the 50 or so sites where it stood out from the valence band) was on average 27% shallower in HSE06 than a measured state that grows with H but may be OH's, and 3 to 6% deeper in HISS and DD-PBE0. Five of hydrogen's harmonic wavenumbers in crystalline ZnO and In₂O₃ were 5.3% from measured ones in r²SCAN (root mean square, with the stretches' anharmonicity taken out), which just misses our bar of 5%. HSE06's gap of amorphous InGaZnO₄ is 21% under measured ones, and DD-PBE0's and HISS's are 8 to 9% over.", "cell": {"name": "cell 4", "atoms": "In30 W10 Zn20 O95", "side_Å": 12.66, "film's_density_g/cm³": 6.67, "defects_per_cm³": "5e+20"}, "table_in_r²SCAN": {"columns": "the O and its metals; and at its lowest minimum, H's distances to that O and to the next in Å, the furthest move of an atom of the film in Å, and the energy. Energies are in eV, over the table's lowest.", "rows": ["60 In3Zn 0.976 2.27 0.5 1.91", "61 Zn3 0.973 2.03 1.1 0.77", "62 In2Zn 1.027 1.58 0.4 0.74", "63 InWZn 1.024 1.50 0.4 0.95", "64 In2Zn2 0.981 1.82 0.8 0.53", "65 In2Zn 0.975 2.01 0.3 0.56", "66 In3Zn 0.990 1.71 0.7 1.04", "67 InW 1.001 1.65 0.3 1.25", "68 InW2 0.975 1.86 0.2 1.79", "70 In3Zn 1.019 1.49 0.8 1.53", "71 InWZn2 0.978 2.05 1.6 1.15", "72 InWZn 0.977 1.89 0.4 0.88", "73 In2W 0.972 2.02 0.3 1.23", "74 In2Zn 0.994 1.81 0.7 1.31", "75 InWZn 0.980 1.93 0.3 1.41", "76 In2Zn2 0.973 2.50 1.9 0.89", "77 In4 0.978 1.83 0.4 0.86", "79 InWZn 0.971 2.03 0.3 1.03", "80 In2W 0.974 2.21 0.3 1.48", "81 In3 0.977 1.73 0.4 0.73", "82 In2Zn 0.999 1.74 0.7 0.67", "83 In2Zn2 0.981 2.16 1.7 1.32", "84 W2 0.983 2.06 0.4 1.58", "85 InW 0.978 1.91 0.3 1.58", "86 In2W 0.993 1.66 0.3 1.16", "87 In2Zn 0.972 2.29 0.3 0.42", "88 InWZn 0.982 1.88 1.6 0.64", "89 In2W 0.980 2.14 0.2 0.92", "90 InWZn 0.988 1.83 1.3 1.33", "91 In2W 1.003 1.56 0.3 1.44", "92 WZn 0.985 1.79 1.0 1.40", "93 In2Zn 0.981 1.94 0.3 0.70", "94 In3Zn 0.982 2.09 0.7 1.37", "95 WZn 1.000 1.73 1.2 1.47", "96 In2W 0.975 2.04 0.3 1.08", "97 In3Zn 1.002 1.56 0.6 1.18", "98 In2Zn 1.002 1.63 0.4 0.43", "99 WZn2 0.967 2.49 0.2 1.27", "100 In2WZn 0.982 2.00 0.8 1.48", "101 In2Zn2 0.996 1.58 1.0 1.00", "102 InZn3 0.999 1.71 1.0 1.09", "103 In2WZn 0.972 2.21 0.5 2.01", "104 In2Zn 1.029 1.54 0.3 0.70", "105 In2Zn 0.991 1.68 1.1 1.10", "106 InW 1.006 1.49 0.7 1.21", "107 In2Zn2 0.985 1.90 0.7 1.48", "108 In3 0.989 1.87 0.3 0.64", "109 In3 0.995 1.60 0.2 0.79", "110 InZn3 0.979 1.72 0.6 0.87", "111 InWZn 0.994 1.79 0.5 1.89", "112 In3Zn 0.976 2.15 0.8 1.17", "113 InWZn 0.989 1.85 1.2 1.13", "114 In2Zn2 0.978 1.90 0.8 0.99", "115 W2 0.976 2.24 1.0 0.76", "116 In4 0.995 1.66 1.0 1.33", "117 In2WZn 0.976 1.98 0.5 1.77", "118 InZn3 0.994 1.71 0.6 1.34", "119 In2W 0.988 1.71 0.8 1.27", "120 In3Zn 0.983 1.94 0.6 1.65", "121 In2Zn 0.986 1.60 0.6 0.65", "122 InWZn 1.004 1.57 0.4 1.16", "123 In2Zn 0.992 1.66 1.2 0.50", "124 In2WZn 1.021 1.55 1.0 1.16", "125 InW2 0.967 2.21 0.2 1.09", "126 In2Zn 0.983 1.79 0.3 1.15", "127 In3Zn 0.978 1.74 1.0 0.68", "128 In2Zn2 0.972 2.17 0.5 1.09", "129 In3 0.983 1.84 1.4 0.61", "131 In3 0.979 1.91 0.3 0.53", "132 In3Zn 0.988 1.76 0.4 1.52", "133 WZn2 0.988 1.74 1.1 1.37", "134 InWZn 0.970 2.35 0.9 1.00", "135 In4 1.012 1.54 0.4 1.63", "136 W2Zn 0.993 1.79 0.4 1.58", "137 InW2Zn 0.975 1.96 0.4 1.66", "138 In3Zn 0.974 1.74 1.7 0.89", "139 In3 0.990 1.81 0.3 0.54", "140 In2W 0.978 1.99 0.7 1.20", "141 InWZn 0.971 2.05 0.3 1.34", "142 InW 1.001 1.58 0.2 1.14", "143 In3 1.024 1.55 0.4 0.56", "144 In3Zn 0.985 1.94 1.5 0.63", "145 WZn 0.978 1.86 0.5 1.01", "146 InZn3 1.000 1.78 0.7 1.43", "147 In3 0.966 2.30 1.9 0.00", "148 WZn2 0.992 1.76 0.7 1.30", "149 In2WZn 0.976 2.04 0.5 1.43", "150 In2W 0.989 1.82 0.3 1.77", "151 In4 0.994 1.84 0.6 1.38", "152 In2WZn 0.972 2.16 1.1 1.30", "153 InW2 0.971 1.85 1.4 0.74", "154 InW 1.003 1.74 0.4 1.38"], "mean_eV": 1.12, "standard_deviation_eV": 0.39, "mean_by_metals_eV": {"In3": "0.55 at 8 sites", "In2Zn": "0.74 at 12 sites", "In2Zn2": "1.04 at 7 sites", "InWZn": "1.16 at 11 sites", "InZn3": "1.18 at 4 sites", "InW2": "1.21 at 3 sites", "In3Zn": "1.23 at 11 sites", "In2W": "1.28 at 9 sites", "WZn": "1.29 at 3 sites", "In4": "1.30 at 4 sites", "WZn2": "1.31 at 3 sites", "InW": "1.31 at 5 sites", "In2WZn": "1.53 at 6 sites"}}, "O_on_which_no_minimum_was_kept": {"WZn": 1, "W": 1, "InW": 1}, "cell's_gap_eV": {"r²SCAN": 1.72, "HSE06": 2.75, "DD-PBE0": 3.51, "HISS": 3.64, "HSE06, relaxed": 2.79}, "lowest_at_charge_+1": [{"site": "O 147 (In3)", "its_metals_in_the_perfect_film_(and_how_many_O_each_has)": "In at 2.06 Å (5 O), In at 2.09 Å (6 O), In at 2.15 Å (6 O)", "hydrogen_is": "a hydroxyl", "hydrogen": [{"nearest_O_Å": 0.965, "next_O_Å": 2.3, "between_those_O_Å": 2.76, "nearest_O's_metals": "In at 2.10 Å (5 O), In at 2.16 Å (6 O)", "Bader_charge_e": 0.58}], "H's_wavenumbers_cm⁻¹": [3752, 884, 510], "film's_change": {"furthest_move": "O by 1.94 Å", "move_over_0.5_Å": "3 O and 1 In", "bonds_broken": "3 In–O", "bonds_made": "2 In–O"}, "atoms_within_3.5_Å_xyz": "H 0.00 0.00 0.00; O 0.26 -0.11 0.92; O -2.08 -0.93 -0.30; In -1.30 -1.30 1.67; In 2.32 -0.18 1.56; O 2.71 -0.73 -0.54; O -1.55 1.32 -2.22; W 2.04 -0.38 -2.25; O 1.03 -1.82 -2.30; O 2.15 1.57 -1.69; O 2.51 1.96 0.95; O 0.42 3.30 -0.24; O -2.58 0.37 2.09", "formation_energy_eV": {"r²SCAN": -1.17, "HSE06": -0.99, "DD-PBE0": -0.65, "HISS": -0.68, "HSE06, relaxed": -0.97}}], "lowest_H⁻_at_charge_−1,_from_167_starts": [{"hydrogen_is": "H on metal", "hydrogen": [{"nearest_O_Å": 2.635, "its_metals": "Zn at 1.64 Å (3 O), In at 2.06 Å (5 O)", "Bader_charge_e": -0.41}], "H's_wavenumbers_cm⁻¹": [1474, 927, 637], "film's_change": {"furthest_move": "Zn by 0.52 Å", "move_over_0.5_Å": "1 Zn"}, "atoms_within_3.5_Å_xyz": "H 0.00 0.00 0.00; Zn 0.16 0.32 1.60; In 1.43 1.30 -0.72; O 0.69 2.24 1.20; O -0.35 2.06 -1.67; O 2.54 -0.56 -0.82; O 0.31 -1.86 -2.08; O -0.39 -2.82 0.79; O 1.96 -0.17 2.23; Zn -1.18 0.73 -2.78; O -1.05 -0.45 2.98; O -2.16 -1.00 -2.30; In 1.04 -3.14 -0.60; O -3.10 -1.25 0.40", "formation_energy_eV": {"r²SCAN": 0.25, "HSE06": 0.13, "DD-PBE0": -0.22, "HISS": -0.23, "HSE06, relaxed": 0.1}}, {"hydrogen_is": "H on metal", "hydrogen": [{"nearest_O_Å": 2.41, "its_metals": "W at 1.73 Å (4 O)", "Bader_charge_e": -0.37}], "H's_wavenumbers_cm⁻¹": [1923, 860, 826], "film's_change": {"furthest_move": "O by 0.56 Å", "move_over_0.5_Å": "1 O", "bonds_made": "1 Zn–O"}, "atoms_within_3.5_Å_xyz": "H 0.00 0.00 0.00; W 1.07 -1.08 -0.82; O 0.07 -0.34 -2.38; O 1.76 -1.40 0.89; O 2.04 1.28 -0.41; O -2.34 0.86 -1.01; O -0.25 2.62 0.91; O 0.25 -2.62 -1.04; W 1.53 2.43 0.82; O -2.49 -1.43 1.12; O 1.71 1.36 2.32; In -1.23 1.31 -2.72; O 2.61 -0.96 -1.73; In -2.34 2.54 0.15", "formation_energy_eV": {"r²SCAN": 0.4, "HSE06": 0.18, "DD-PBE0": -0.17, "HISS": -0.21, "HSE06, relaxed": 0.17}}], "level_(+1/−1)_with_H⁻_alone_at_−1,_from_the_conduction_edge_eV": {"r²SCAN": 0.71, "HSE06": 0.56, "DD-PBE0": 0.21, "HISS": 0.23, "HSE06, relaxed": 0.54}, "methods_agree_on_its_sign": true, "lowest_hydroxyls_beside_two_trapped_electrons_at_charge_−1,_from_332_starts": [{"hydrogen_is": "a hydroxyl", "hydrogen": [{"nearest_O_Å": 0.988, "next_O_Å": 1.75, "between_those_O_Å": 2.67, "nearest_O's_metals": "Zn at 1.99 Å (4 O), In at 2.31 Å (6 O), In at 2.35 Å (5 O)", "Bader_charge_e": 0.61}], "trapped_electrons": {"of_the_highest_filled_level": "In with 3 O has 26% (and gains 0.88 e), In with 5 O has 10% (and gains 0.26 e)", "closest_of_those_metals": "In–In at 2.85 Å, against 3.28 in the perfect film"}, "H's_wavenumbers_cm⁻¹": [3248, 1094, 831], "film's_change": {"furthest_move": "O by 2.01 Å", "move_over_0.5_Å": "10 O, 5 In and 1 Zn", "bonds_broken": "9 In–O and 1 Zn–O", "bonds_made": "6 In–O and 2 Zn–O"}, "atoms_within_3.5_Å_xyz": "H 0.00 0.00 0.00; O 0.54 0.79 0.24; O -0.52 -1.66 0.20; Zn -0.62 2.00 1.31; In 0.92 -2.06 -1.29; In -0.38 -1.49 2.31; O -0.16 -0.91 -2.69; O 2.17 0.48 -1.77; In 2.82 0.22 0.28; O -1.17 0.58 2.60; In 1.30 2.40 -1.23; O -3.33 -0.19 0.04; O 2.77 -1.85 -0.42; In -2.62 -2.30 0.10; O -2.44 2.40 0.72", "formation_energy_eV": {"r²SCAN": -0.18, "HSE06": -0.5, "DD-PBE0": -0.84, "HISS": -0.71, "HSE06, relaxed": -0.85}, "notes": ["Converging it again in HSE06 moved an atom by 0.8 Å, to another structure, whose energy is the one given.", "The film doesn't go back once this form is undone, but in r²SCAN stays 0.35 eV over where it began, which could hide a gain of its own."]}, {"hydrogen_is": "a hydroxyl", "hydrogen": [{"nearest_O_Å": 0.979, "next_O_Å": 1.85, "between_those_O_Å": 2.75, "nearest_O's_metals": "Zn at 2.15 Å (3 O), In at 2.21 Å (5 O), Zn at 2.23 Å (4 O)", "Bader_charge_e": 0.61}], "trapped_electrons": {"of_the_highest_filled_level": "In with 4 O has 22% (and gains 0.77 e), Zn with 3 O has 16% (and gains 0.35 e)", "closest_of_those_metals": "In–Zn at 2.67 Å, against 3.36 in the perfect film"}, "H's_wavenumbers_cm⁻¹": [3507, 949, 791], "film's_change": {"furthest_move": "O by 1.92 Å", "move_over_0.5_Å": "3 O and 1 Zn", "bonds_broken": "1 In–O and 2 Zn–O", "bonds_made": "1 Zn–O"}, "atoms_within_3.5_Å_xyz": "H 0.00 0.00 0.00; O -0.07 0.94 0.25; O 0.47 -1.34 -1.19; Zn -0.77 1.78 -1.60; Zn 0.33 1.04 2.45; O -0.03 -2.19 1.59; In 1.89 1.95 0.08; O 2.79 0.01 0.01; O 0.80 0.88 -2.73; In 1.43 -2.61 0.22; O -2.40 -1.07 -1.47; W 1.17 -0.96 -2.80; O -2.82 -0.77 1.27; O -3.10 1.57 0.03", "formation_energy_eV": {"r²SCAN": -0.01, "HSE06": -0.22, "DD-PBE0": -0.55, "HISS": -0.32, "HSE06, relaxed": -0.24}}, {"hydrogen_is": "a hydroxyl", "hydrogen": [{"nearest_O_Å": 1.001, "next_O_Å": 1.62, "between_those_O_Å": 2.62, "nearest_O's_metals": "In at 2.10 Å (6 O), In at 2.19 Å (5 O)", "Bader_charge_e": 0.61}], "trapped_electrons": {"of_the_highest_filled_level": "Zn with 2 O has 21% (and gains 0.52 e), In with 3 O has 19% (and gains 0.63 e)", "closest_of_those_metals": "Zn–In at 2.50 Å, against 3.12 in the perfect film"}, "H's_wavenumbers_cm⁻¹": [2965, 1189, 1053], "film's_change": {"furthest_move": "O by 2.63 Å", "move_over_0.5_Å": "8 O, 3 Zn and 5 In", "bonds_broken": "9 In–O and 3 Zn–O", "bonds_made": "7 In–O and 1 Zn–O"}, "atoms_within_3.5_Å_xyz": "H 0.00 0.00 0.00; O -0.72 -0.69 0.01; O 0.99 1.28 -0.03; In -0.61 -1.40 1.99; Zn 0.65 -0.98 -2.32; O -1.52 2.03 -0.61; O 0.52 0.41 2.54; In -0.10 2.24 1.44; In 0.18 1.93 -1.88; In -2.70 0.23 -0.10; O 1.95 -1.66 -1.17; O 1.58 -2.13 1.49; O 1.83 0.64 -2.50; In 3.00 1.11 -0.54; O -2.11 1.75 2.00; O -2.79 -0.92 1.84", "formation_energy_eV": {"r²SCAN": 0.03, "HSE06": -0.04, "DD-PBE0": -0.38, "HISS": -0.09, "HSE06, relaxed": -0.31}, "notes": ["Converging it again in HSE06 moved an atom by 0.9 Å, to another structure, whose energy is the one given.", "The film doesn't go back once this form is undone, but in r²SCAN stays 0.69 eV over where it began, which could hide a gain of its own."]}], "that_level_with_the_lower_of_H⁻_and_a_hydroxyl_beside_two_trapped_electrons_eV": {"r²SCAN": 0.49, "HSE06": 0.24, "DD-PBE0": -0.1, "HISS": -0.01, "HSE06, relaxed": 0.06}, "methods_agree_on_that_one's_sign": false, "notes": ["The defect was undone at 40 minima of charge +1, and gains of up to 0.08 eV were added back at 7 of all 287."], "run_times": ["rough r²SCAN relaxations of a search, in our DFT code, 166 runs (155 to 156 atoms): 104 to 3,158 s each on 4 vCPUs (AMD EPYC, Intel Xeon).", "r²SCAN single points at the search's sites, with the search for lower states, in our DFT code, 4 runs (156 atoms): 114 to 153 s each on one H100.", "r²SCAN relaxation and single point, in our DFT code, 12 runs (155 to 156 atoms): 274 to 585 s each on 8 vCPUs (AMD EPYC, Intel Xeon).", "single points in HSE06, DD-PBE0, HISS, with the search for lower states, in our DFT code, 21 runs (155 to 156 atoms): 43 to 73 s each on one H100.", "HSE06 relaxation and single point, in our DFT code, 10 runs (155 to 156 atoms): 24 to 39 s each on one H100.", "single points in r²SCAN, HSE06, DD-PBE0, HISS, with the search for lower states, in our DFT code (155 atoms): 113 s on one H100.", "single points in HSE06, with the search for lower states, in our DFT code (155 atoms): 47 s on one H100.", "the whole cell's rough r²SCAN force constants, by finite differences, in our DFT code, 12 runs (156 atoms): 114 to 161 s each on one H100.", "r²SCAN saddle search and single point, in our DFT code, 11 runs (156 atoms): 303 to 913 s each on 8 vCPUs (AMD EPYC, Intel Xeon).", "HSE06 saddle search and single point, in our DFT code, 11 runs (156 atoms): 35 to 80 s each on one H100.", "the molecule H₂ in each method, in our DFT code (2 atoms): 42 s on one H200.", "r²SCAN force constants by finite differences, in our DFT code, 6 runs (156 atoms): 141 to 1,008 s each on 8 vCPUs (AMD EPYC, Intel Xeon)."]}